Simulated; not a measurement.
{"formula": "B6O", "space_group": "R-3m", "property": "core-level binding energy in X-ray photoemission", "of": {"line": "O 1s"}, "method": {"name": "HSE06 without the valence electrons' spin–orbit coupling, with a core electron taken out of one atom in a supercell of 112 atoms, and the valence electrons relaxed (ΔSCF)", "program": "dft", "known_error": "In our tests without moments, this calculation in HSE06 missed 25 measured lines of B to Ti by 0.45 eV on average, mostly on the low side."}, "notes": ["The hole leaves the supercell charged. The DFT code adds 0.40 eV for its periodic images, with the electrons' permittivity of 5.4 to 6.0 that it gives in r²SCAN.", "Counted from the valence band's top, an energy tells as much of that top as of the atom's charge, and a spectrum that is counted from the Fermi level would lie higher.", "The energies are the calculation's own, with no measured line to set their scale. In the supercell, the DFT code's search for a lower state of the electrons was off. Satellites, vibrations and surfaces are left out.", "The remaining notes are on the crystal's structure and ground state.", "The gap in r²SCAN is typically 20 to 30% too narrow, by our tests."], "values": {"binding_energy_from_the_valence_band_top_eV": 531.57, "counted_from": "the valence band's top"}, "structure": {"cell": {"a": 5.372, "c": 12.28}, "sites": [["B", "18h", 0.1104, 0.8896, 0.3875], ["B", "18h", 0.1581, 0.8419, 0.1404], ["O", "6c", 0, 0, 0.122]], "relaxed_in": "r²SCAN", "starting_structure": "a measured one from the Crystallography Open Database"}, "ground_state": {"method": "r²SCAN", "program": "dft", "energy_above_hull_meV_per_atom": 0, "magnetic_order": "none"}, "notes_on_the_results": {"notes": ["The same calculation in plain r²SCAN gives 532.63 eV. Part of that difference is the core's own, and alike in all of the element's crystals."]}, "run_times": {"this_property": ["HSE06 single point (14 atoms, 72 k-points): 8 s on 16 vCPUs (AMD EPYC).", "r²SCAN DFPT permittivity and Born charges with their ground state (14 atoms, 6×6×6 k-mesh, 6×6×6 k-mesh for the field's response in a reduced basis): 26 s on 16 vCPUs (AMD EPYC).", "pydefect, image-charge correction: 2 s on 4 vCPUs (AMD EPYC).", "HSE06 ΔSCF core-level binding energy from a ground state and a spin-polarised core-hole run (112 atoms, 9 k-points): 15 min on 16 vCPUs (Intel Xeon).", "r²SCAN single point (14 atoms, 72 k-points): 3 s on 4 vCPUs (Intel Xeon).", "r²SCAN ΔSCF core-level binding energy from a ground state and a spin-polarised core-hole run (112 atoms, 9 k-points): 2.0 min on 16 vCPUs (Intel Xeon).", "Together these used 4.7 vCPU-hours."]}}